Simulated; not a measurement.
{"formula": "ZnVO3", "space_group": "P-1", "property": "a calculation that gave no result", "of": {"calculation": "magnetocrystalline anisotropy", "settings": {"functional": "r2SCAN", "self-consistent": false}}, "method": {"name": "magnetocrystalline anisotropy, for the crystal as relaxed in r²SCAN+U (U = 1 eV on V)", "program": "dft"}, "notes": ["The remaining notes are on the crystal's structure and ground state.", "r²SCAN+U can choose the wrong magnetic order, or give one to a crystal that really has none.", "A U can give moments to a compound with one d electron that really has none, as it does the metal SrVO₃, and VO₂, whose ions really pair.", "With a U, an order of the d orbitals can distort a crystal far more than it really does."], "caution": "The crystal's structure or ground state is in some doubt; see the notes after the results.", "structure": {"cell": {"a": 4.925, "b": 5.081, "c": 5.422, "alpha": 96.04, "beta": 113.23, "gamma": 117.38}, "sites": [["Zn", "2i", 0.2326, 0.1368, 0.3906], ["V", "2i", 0.3058, 0.6642, 0.9563], ["O", "2i", 0.1335, 0.4384, 0.2168], ["O", "2i", 0.242, 0.2747, 0.754], ["O", "2i", 0.4864, 0.0783, 0.2212]], "relaxed_in": "r²SCAN+U (U = 1 eV on V)", "starting_structure": "a calculated one from the Open Quantum Materials Database"}, "ground_state": {"method": "r²SCAN+U", "program": "dft", "energy_above_hull_meV_per_atom": 16, "magnetic_order": "ferromagnetic", "kind_of_order_is_decided_in_this_method": false}, "notes_on_the_results": {"notes": ["The anisotropy is not settled, since second variation couldn't be solved, and self-consistent runs alone aren't made for an order of so low a symmetry. The finest k-mesh has 150 points, with a smearing of 0.05 eV.", "The remaining notes are on the crystal's structure and ground state.", "The crystal's relaxation began in space group R-3 with 10 atoms in the primitive cell, and didn't keep that symmetry.", "Another structure of this formula, one built by analogy with a form of MgVO₃, in space group Cmcm, lies 11 meV per atom below the crystal.", "The magnetic order is undecided, since the lowest states are too close to rank with confidence."]}, "run_times": {"this_calculation": ["r²SCAN single point with force-theorem magnetic anisotropy, stopped by an error (10 atoms, 100 k-points, spin-polarised): 20 s on 16 vCPUs (AMD EPYC).", "r²SCAN single point, 2 runs (10 atoms, spin-polarised): 24 s (100 k-points) and 33 s (150 k-points) on 4 vCPUs (AMD EPYC).", "pymatgen, Ewald sums of magnetic dipoles: 1 s on 4 vCPUs (AMD EPYC).", "Together these used 9.2 vCPU-minutes."]}}